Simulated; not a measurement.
{"formula": "C3H3N5O4", "space_group": "P2_1/c", "property": "band gap", "method": {"name": "HSE06, without phonons or spin–orbit coupling, but for the values that name the coupling", "program": "dft", "known_error": "In our tests on crystals of molecules or rare-gas atoms, HSE06's gap was 2 to 4.6 eV narrower than our G₀W₀'s and 3.8 narrower than one measured band gap, though 0.3 above one edge of absorption."}, "notes": ["HSE06's band edges were sought on its k-mesh, at points where the ground state's bands lie at or near their edges, and where its own levels pointed to a narrower gap. So a place that symmetry doesn't fix is usually taken from those bands, and is only rough.", "Coordinates of k are in the reciprocal axes of the conventional cell."], "caution": "The crystal's structure or ground state is in some doubt; see the notes after the results.", "structure": {"cell": {"a": 6.481, "b": 9.172, "c": 10.543, "beta": 104.36}, "sites": [["C", "4e", 0.0704, 0.2005, 0.4205], ["C", "4e", 0.1287, 0.7473, 0.7585], ["C", "4e", 0.3067, 0.5368, 0.6786], ["H", "4e", 0.2166, 0.7421, 0.8597], ["H", "4e", 0.245, 0.0565, 0.1171], ["H", "4e", 0.3706, 0.5046, 0.78], ["O", "4e", 0.2695, -0.0007, 0.4965], ["O", "4e", 0.3011, 0.1896, 0.6225], ["O", "4e", 0.3648, 0.0084, 0.8688], ["O", "4e", 0.4905, 0.7222, 0.5961], ["N", "4e", 0.0128, 0.1538, 0.296], ["N", "4e", 0.0219, 0.6806, 0.5504], ["N", "4e", 0.1502, 0.6474, 0.6678], ["N", "4e", 0.225, 0.1244, 0.5203], ["N", "4e", 0.494, 0.5956, 0.6309]], "relaxed_in": "r²SCAN+rVV10", "starting_structure": "a measured one from the Crystallography Open Database"}, "values": {"band_gap_eV": 4.33, "gap_type": "indirect", "valence_top_at": "Γ", "conduction_bottom_at": "zone-boundary point k = (0.5, 0, 0)", "least_direct_gap_eV": 4.41, "least_direct_gap_at": "near k = (0.1, 0, −0.37)", "band_gap_with_spin_orbit_eV": 4.33}, "ground_state": {"method": "r²SCAN+rVV10", "program": "dft", "energy_above_hull_meV_per_atom": 630, "band_gap_eV": 3.21, "magnetic_order": "none"}, "notes_on_the_results": {"notes": ["Spin–orbit coupling doesn't change the gap in r²SCAN on this structure, and so is taken not to change HSE06's.", "The remaining notes are on the crystal's structure and ground state.", "Its volume ends 7% smaller than in the measured structure from which it began. The calculation leaves out thermal and zero-point expansion.", "Another structure of this formula, a measured one (COD 7235786) in space group P-1, made of separate C₆H₂O₈N₉ and NH₄ groups, lies 30 meV per atom below the crystal."]}, "run_times": {"this_property": ["HSE06 single point with band energies (60 atoms, 12 k-points, bands at 7 k-points): 86 s on 16 vCPUs (Intel Xeon).", "r²SCAN single point, 2 runs (60 atoms): 13 s (20 k-points) and 17 s (60 k-points) on 16 vCPUs (Intel Xeon).", "r²SCAN single point with band energies, 2 runs (60 atoms, 20 k-points): 28 s (bands at 31 k-points) and 44 s (bands at 70 k-points) on 16 vCPUs (Intel Xeon).", "r²SCAN+SOC single point with band energies (60 atoms, 20 k-points, with a search for the band edges over many further k-points): 71 s on 16 vCPUs (Intel Xeon).", "Together these used 69 vCPU-minutes.", "Of these, the runs added for a study of the band edges with spin–orbit coupling (methods run: r²SCAN, r²SCAN+SOC) used 46 vCPU-minutes.", "A calculation may also rest on runs that weren't added for it."]}}